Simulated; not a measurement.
{"material": "Pnma Co₂Si(001) on R-3 ZnPtF₆(01-12)", "family": "metals on semiconductors and insulators", "design": {"substrate": "ZnPtF6", "film": "Co2Si", "fit": 1}, "method": "One abrupt interface between two stoichiometric slabs in vacuum, at 0 K, with the film strained to the substrate. Indices are on the axes of each space group's standard setting. Each crystal was relaxed beforehand in r²SCAN+rVV10 in VASP. The learned potential PET-MAD ranked its faces and endings, and with D3 chose the arrangement, and but for magnetic metals and some other magnets set the film's thinning and inner displacements and each slab's far face, which DFT holds as they are. r²SCAN+rVV10 in our DFT code (PAW, 480 eV, dipole correction) relaxed up to 6 Å on each side of the interface, and the same atoms of each slab alone, for up to three pairs of endings. The values are those of the pair with the highest work of separation less the cost of its two cuts, which is the potential's less what the bare slabs gain in DFT. Band edges are those of the unstrained bulk crystals in HSE06, plus any spin–orbit shift from r²SCAN in VASP, lined up by the atoms' potentials in each slab's middle, and followed to the interface along any field there.", "check_against_measurements": {"summary": "The barriers were compared with published measurements on 249 pairs, whatever face was measured and with a pair's two barriers related by its measured gap, and were 0.45 eV off for electrons and 0.53 for holes (root mean square), with the largest misses on wide gaps. Their differences between two substrates under one metal beat predicting none, though for electrons only narrowly without the gaps of over 5 eV, but those between two metals on one substrate didn't: they were 0.44 eV off against 0.38, though 70% of those measured at 0.2 eV or more had the right sign. The works were compared with those of 62 pairs, mostly from liquid drops on ceramics or glass and then raised by 28% (the median by which the solid metals' calculated surface energies exceed their liquids' measured surface tensions), and were 0.76 J/m² too high on average, most of all on nitrides, SiC and diamond, and their differences were worse than predicting none (1.04 against 0.54 J/m²). The dipole is unchecked. Where two metals' barriers were calculated to differ by 0.65 eV or more, the measured difference was typically a third of that, so a ranking of metals is the calculation's, and may not hold in real contacts. The 25 electron barriers that were calculated at 0.6 eV or less, with 1.5 eV or more for holes, were 0.5 eV too low on average. About a fifth of the library was added after this comparison: most of its magnets, ordered alloys and semimetals, every crystal of over 24 atoms, and those with Pr, Nd or a noble gas. Eleven electron barriers with those metals, seven of them Cr's, were then 0.77 eV off, or 0.43 without Cr on BN, which was 2.2 eV too low. Three more were stopped unfinished.", "properties": {"electron barrier": {"bar": "missed, with an error in a change of substrate of 0.63 eV, against a bar of 0.40 and 1.31 for predicting no change", "least_change_taken_as_resolved": "0.65 eV"}, "hole barrier": {"bar": "missed, with an error in a change of substrate of 0.80 eV, against a bar of 0.40 and 1.71 for predicting no change", "least_change_taken_as_resolved": "0.8 eV"}}, "failed": {"a barrier's change between two metals on one substrate": "an error of 0.44 eV, against a bar of 0.40 and 0.38 for predicting no change", "work of separation": "an error in a change of 1.04 J/m², against a bar of 0.45 and 0.54 for predicting no change"}}, "known_limit": "Against measurements of liquid metals on crystals with a gap, this method's works of separation did worse than predicting no change. They are those of ideal, clean faces, and can be many times the measured ones, above all on diamond, SiC and nitrides. Our DFT code often warns that a k-mesh, which is shifted off Γ, lacks the crystal's symmetry. For 107 bulk crystals with that warning, the HSE06 gaps were within 0.1 eV of VASP's. Its effect on the slabs is untested.", "warnings": ["Co₂Si is taken to have no magnetic order, and so has no spin here, whether or not r²SCAN would give it a moment.", "Nothing tests how far the two crystals would react in time, or whether this interface could be grown. Other faces, endings or oxygen contents can give very different values."], "caution": "Some of these results are doubtful; see the notes after them.", "substrate": {"formula": "ZnPtF6", "space_group": "R-3", "lattice_lengths_A": [4.885, 4.885, 13.763], "face": "(01-12)", "cells_in_the_ending": 1, "outer_planes_before_relaxing": "F, F₂ at 1.2 Å, ZnPt at 1.8 Å, F₂ at 2.4 Å (the cut goes through a plane of F₂, and leaves it partly filled, with F)", "on_the_relaxed_bare_face": "each element's outermost atom lies at a depth of 0.0 Å for F, 1.7 Å for Pt and 1.9 Å for Zn", "hse06_gap_eV": 4.27, "r2scan_rvv10_gap_without_spin_orbit_coupling_eV": 2.73, "spin_orbit_coupling_included": true, "bare_ionisation_energy_eV": 10.17, "bare_electron_affinity_eV": 5.9}, "film": {"formula": "Co2Si", "space_group": "Pnma", "lattice_lengths_A": [4.798, 3.659, 6.982], "face": "(001)", "cells_in_the_ending": 1, "outer_planes_before_relaxing": "CoSi, Co at 1.1 Å, Co at 1.5 Å, CoSi at 2.4 Å", "on_the_relaxed_bare_face": "each element's outermost atom lies at a depth of 0.0 Å for Co and 0.2 Å for Si", "note": "The lattice lengths are the unstrained crystal's, and the bare levels the strained film's.", "bare_work_function_eV": 4.72}, "fit": "3 cells of Co₂Si(001) on 2 of ZnPtF₆(01-12), with [100] along [2-1-10], in 52.6 Å² and 152 atoms; the film is strained by +1.8% and −1.9% in the plane and +0.4% along its normal", "values": {"electron_barrier_eV": 1.23, "hole_barrier_eV": 3.03, "work_of_separation_J_per_m2": 1.19, "shortest_distance_across_A": 1.9, "interface_dipole_eV": -2.42}, "standard_errors": {}, "definitions": {"electron_barrier_eV": "The substrate's conduction edge less the Fermi level.", "hole_barrier_eV": "The Fermi level less the substrate's valence edge.", "work_of_separation_J_per_m2": "The energy to part the interface into two relaxed slabs, with the film still strained.", "shortest_distance_across_A": "The shortest distance between an atom of the substrate and one of the film.", "interface_dipole_eV": "How far joining raises the film's levels against the substrate's, from where a common vacuum level puts them."}, "search": ["the learned potential PET-MAD, with D3's dispersion, relaxed 32 placings, and has a work of separation of 1.13 J/m² for this one", "ZnPtF₆ ends, before relaxing and in one cell of its face, in F, F₂ at 1.2 Å, ZnPt at 1.8 Å, F₂ at 2.4 Å (the cut goes through a plane of F₂, and leaves it partly filled, with F)", "Co₂Si ends, before relaxing and in one cell of its face, in CoSi, Co at 1.1 Å, Co at 1.5 Å, CoSi at 2.4 Å"], "other_endings": [], "bonding": "shortest distance across 1.90 Å (Co–F, the film's atom first); contacts within 1.17 times their covalent radii and 0.7 Å of both atoms' shortest: Co–F 3.8 per nm² at 1.90–1.94 Å", "structure": {"cell_A": [[4.885, 0.0, 0.0], [0.0, 10.77, 0.0], [0.0, 0.0, 46.08]], "symbols": "F F F Zn Pt F F F F F F Zn Pt F F F F F F Zn Pt F F F F F F Zn Pt F F F F F F Zn Pt F F F F F F Zn Pt F F F F F F Zn Pt F F F F F F Zn Pt F F F F F F Zn Pt F F F F F F Zn Pt F F F Co Si Co Co Si Co Co Si Co Co Si Co Co Si Co Co Si Co Co Si Co Co Si Co Co Si Co Co Si Co Co Si Co Co Si Co Co Si Co Co Si Co Co Si Co Co Si Co Co Si Co Co Si Co Co Si Co Co Si Co Co Si Co Co Si Co Co Si Co Co Si Co", "substrate_atoms": 80, "positions_from_the_learned_potential_A": [[3.17, 4.91, 6.81], [0.87, 0.3, 7.98], [1.58, 3.0, 7.96], [0.08, 1.94, 8.72], [2.44, 4.66, 8.53], [3.28, 0.95, 9.09], [4.01, 3.64, 9.06], [1.68, 4.38, 10.35], [0.84, 1.69, 10.51], [3.33, 2.42, 11.63], [4.09, 5.15, 11.65], [2.43, 4.13, 12.2], [0.01, 1.43, 12.25], [0.8, 3.12, 12.81], [1.59, 0.46, 12.82], [4.09, 1.19, 14.0], [3.23, 3.89, 14.07], [0.85, 4.62, 15.24], [1.64, 1.96, 15.26], [0.0, 0.95, 15.84], [2.44, 3.65, 15.84], [3.24, 5.33, 16.41], [4.03, 2.68, 16.43], [1.65, 3.4, 17.6], [0.79, 0.72, 17.67], [3.3, 1.45, 18.85], [4.09, 4.18, 18.86], [2.45, 3.17, 19.41], [0.0, 0.47, 19.42], [0.83, 2.14, 20.04], [1.56, 4.86, 20.08], [4.03, 0.2, 21.17], [3.32, 2.99, 21.37], [0.99, 3.54, 22.67], [1.77, 0.87, 22.44], [0.08, 10.67, 22.81], [2.6, 2.51, 23.11], [3.48, 4.14, 23.83], [4.19, 1.49, 23.69], [1.81, 1.91, 24.83], [3.17, 10.29, 6.81], [0.87, 5.69, 7.98], [1.58, 8.38, 7.96], [0.08, 7.33, 8.72], [2.44, 10.05, 8.53], [3.28, 6.34, 9.09], [4.01, 9.02, 9.06], [1.68, 9.76, 10.35], [0.84, 7.07, 10.51], [3.33, 7.8, 11.63], [4.09, 10.53, 11.65], [2.43, 9.52, 12.2], [0.01, 6.82, 12.25], [0.8, 8.5, 12.81], [1.59, 5.85, 12.82], [4.09, 6.57, 14.0], [3.23, 9.28, 14.07], [0.85, 10.0, 15.24], [1.64, 7.35, 15.26], [0.0, 6.34, 15.84], [2.44, 9.03, 15.84], [3.24, 10.72, 16.41], [4.03, 8.06, 16.43], [1.65, 8.79, 17.6], [0.79, 6.11, 17.67], [3.3, 6.83, 18.85], [4.09, 9.56, 18.86], [2.44, 8.55, 19.42], [0.0, 5.86, 19.42], [0.83, 7.52, 20.06], [1.55, 10.23, 20.07], [4.06, 5.61, 21.2], [3.23, 8.18, 21.4], [0.99, 8.95, 22.72], [1.74, 6.22, 22.82], [0.01, 5.23, 22.87], [2.6, 7.95, 23.22], [3.46, 9.65, 23.73], [4.17, 6.89, 23.79], [1.95, 7.91, 25.13], [3.86, 0.99, 39.27], [1.51, 0.99, 39.1], [0.23, 2.79, 38.34], [2.64, 2.79, 37.98], [3.79, 0.99, 37.08], [1.26, 0.99, 36.81], [4.5, 2.79, 35.96], [1.92, 2.79, 35.67], [3.06, 0.99, 34.86], [0.62, 0.99, 34.43], [4.33, 2.79, 33.67], [2.04, 2.78, 33.37], [3.71, 0.99, 32.46], [1.41, 0.99, 32.17], [0.24, 2.79, 31.41], [2.68, 2.79, 30.96], [3.83, 0.99, 30.16], [1.25, 0.99, 29.87], [4.48, 2.78, 29.02], [1.93, 2.78, 28.72], [3.09, 0.98, 27.83], [0.64, 0.99, 27.49], [4.27, 2.81, 26.78], [1.95, 2.86, 26.47], [3.86, 4.58, 39.27], [1.51, 4.58, 39.1], [0.23, 6.38, 38.34], [2.64, 6.38, 37.98], [3.79, 4.58, 37.08], [1.26, 4.58, 36.81], [4.5, 6.38, 35.96], [1.92, 6.38, 35.67], [3.06, 4.58, 34.86], [0.62, 4.58, 34.43], [4.33, 6.38, 33.67], [2.04, 6.37, 33.37], [3.71, 4.58, 32.46], [1.41, 4.58, 32.17], [0.24, 6.38, 31.41], [2.68, 6.38, 30.97], [3.83, 4.58, 30.17], [1.25, 4.58, 29.88], [4.48, 6.38, 29.03], [1.93, 6.38, 28.72], [3.08, 4.59, 27.86], [0.64, 4.6, 27.5], [4.26, 6.36, 26.77], [1.94, 6.39, 26.48], [3.86, 8.17, 39.27], [1.51, 8.17, 39.1], [0.23, 9.97, 38.34], [2.64, 9.97, 37.98], [3.79, 8.17, 37.08], [1.26, 8.17, 36.81], [4.5, 9.97, 35.96], [1.92, 9.97, 35.67], [3.06, 8.17, 34.86], [0.62, 8.17, 34.43], [4.33, 9.97, 33.67], [2.04, 9.96, 33.37], [3.71, 8.17, 32.46], [1.41, 8.17, 32.17], [0.24, 9.97, 31.4], [2.68, 9.97, 30.96], [3.84, 8.18, 30.17], [1.25, 8.18, 29.88], [4.48, 9.98, 29.01], [1.93, 9.97, 28.72], [3.09, 8.17, 27.89], [0.61, 8.16, 27.53], [4.27, 9.97, 26.74], [1.91, 9.91, 26.49]], "relaxed_positions_A": [[3.17, 4.91, 6.81], [0.87, 0.3, 7.98], [1.58, 3.0, 7.96], [0.08, 1.94, 8.72], [2.44, 4.66, 8.53], [3.28, 0.95, 9.09], [4.01, 3.64, 9.06], [1.68, 4.38, 10.35], [0.84, 1.69, 10.51], [3.33, 2.42, 11.63], [4.09, 5.15, 11.65], [2.43, 4.13, 12.2], [0.01, 1.43, 12.25], [0.8, 3.12, 12.81], [1.59, 0.46, 12.82], [4.09, 1.19, 14.0], [3.23, 3.89, 14.07], [0.85, 4.62, 15.24], [1.64, 1.96, 15.26], [0.0, 0.95, 15.84], [2.44, 3.65, 15.84], [3.24, 5.33, 16.41], [4.03, 2.68, 16.43], [1.65, 3.4, 17.6], [0.79, 0.72, 17.67], [3.3, 1.45, 18.85], [4.09, 4.18, 18.86], [2.44, 3.13, 19.46], [-0.01, 0.47, 19.41], [0.77, 2.16, 19.98], [1.55, 4.84, 20.06], [4.07, 0.24, 21.15], [3.04, 2.58, 21.36], [0.71, 2.98, 22.65], [1.43, 0.26, 22.6], [-0.38, 9.66, 22.48], [2.31, 1.92, 23.1], [3.22, 3.56, 23.74], [3.82, 0.81, 23.61], [1.57, 1.6, 24.93], [3.17, 10.29, 6.81], [0.87, 5.69, 7.98], [1.58, 8.38, 7.96], [0.08, 7.33, 8.72], [2.44, 10.05, 8.53], [3.28, 6.34, 9.09], [4.01, 9.02, 9.06], [1.68, 9.76, 10.35], [0.84, 7.07, 10.51], [3.33, 7.8, 11.63], [4.09, 10.53, 11.65], [2.43, 9.52, 12.2], [0.01, 6.82, 12.25], [0.8, 8.5, 12.81], [1.59, 5.85, 12.82], [4.09, 6.57, 14.0], [3.23, 9.28, 14.07], [0.85, 10.0, 15.24], [1.64, 7.35, 15.26], [0.0, 6.34, 15.84], [2.44, 9.03, 15.84], [3.24, 10.72, 16.41], [4.03, 8.06, 16.43], [1.65, 8.79, 17.6], [0.79, 6.11, 17.67], [3.3, 6.83, 18.85], [4.09, 9.56, 18.86], [2.5, 8.54, 19.55], [-0.0, 5.85, 19.43], [0.84, 7.5, 20.02], [1.53, 10.24, 20.03], [4.07, 5.53, 21.19], [3.38, 8.48, 21.29], [0.93, 8.22, 22.73], [1.54, 5.52, 22.97], [-0.23, 4.68, 22.85], [2.43, 7.2, 23.49], [3.48, 8.83, 23.94], [4.0, 6.11, 24.05], [1.34, 9.05, 25.18], [3.41, 1.63, 39.09], [1.06, 1.63, 38.92], [-0.22, 3.43, 38.16], [2.2, 3.43, 37.8], [3.35, 1.63, 36.9], [0.82, 1.63, 36.63], [4.06, 3.43, 35.78], [1.47, 3.43, 35.49], [2.62, 1.63, 34.68], [0.18, 1.63, 34.25], [3.89, 3.43, 33.49], [1.59, 3.43, 33.19], [3.26, 1.64, 32.28], [0.97, 1.63, 31.99], [-0.23, 3.43, 31.21], [2.21, 3.44, 30.77], [3.39, 1.65, 29.98], [0.81, 1.66, 29.71], [4.03, 3.46, 28.8], [1.47, 3.45, 28.47], [2.66, 1.63, 27.69], [0.17, 1.62, 27.37], [3.89, 3.42, 26.51], [1.53, 3.31, 26.22], [3.41, 5.22, 39.09], [1.06, 5.22, 38.92], [-0.22, 7.02, 38.16], [2.2, 7.02, 37.8], [3.35, 5.22, 36.9], [0.82, 5.22, 36.63], [4.06, 7.02, 35.78], [1.47, 7.02, 35.49], [2.62, 5.22, 34.68], [0.18, 5.22, 34.25], [3.89, 7.02, 33.49], [1.59, 7.02, 33.19], [3.26, 5.23, 32.28], [0.97, 5.22, 31.99], [-0.23, 7.02, 31.21], [2.21, 7.01, 30.75], [3.37, 5.23, 29.96], [0.8, 5.24, 29.67], [4.04, 7.0, 28.8], [1.47, 7.0, 28.37], [2.68, 5.21, 27.52], [0.22, 5.22, 27.24], [3.84, 7.03, 26.52], [1.58, 7.33, 26.05], [3.41, 8.81, 39.09], [1.06, 8.81, 38.92], [-0.22, 10.61, 38.16], [2.2, 10.61, 37.8], [3.35, 8.81, 36.9], [0.82, 8.81, 36.63], [4.06, 10.61, 35.78], [1.47, 10.61, 35.49], [2.62, 8.81, 34.68], [0.18, 8.81, 34.25], [3.89, 10.61, 33.49], [1.59, 10.61, 33.19], [3.26, 8.82, 32.28], [0.97, 8.81, 31.99], [-0.22, 10.61, 31.22], [2.22, 10.61, 30.77], [3.4, 8.8, 29.98], [0.82, 8.78, 29.7], [4.03, 10.62, 28.86], [1.46, 10.62, 28.52], [2.68, 8.84, 27.7], [0.17, 8.82, 27.38], [3.82, 10.64, 26.58], [1.5, 10.59, 26.27]], "largest_force_eV_per_A": 0.03}, "notes_on_the_results": {"warnings": ["ZnPtF₆'s bare levels, and so the dipole, are those of its partly filled plane, and may be far from a real surface's. So may the line-up, where the crystals hardly bond.", "The joined cell has rearranged, moving an atom of F in ZnPtF₆ by 1.3 Å, and another search could end elsewhere.", "The crystals have begun to react or mix, and the values include that. These atoms have lost at least half of their shortest bonds to their own crystal, and are bonded to the other: 1 F of ZnPtF₆ (from Pt to Co).", "Co₂Si relaxed to a volume 6% under that of the measured structure from which it started."]}, "run_times": ["structure search with the learned potential PET-MAD and D3 (152 atoms): 322 s on 16 vCPUs (Intel Xeon).", "r²SCAN+rVV10 potentials and edges of a bulk crystal in our DFT code (8 atoms): 7 s on 16 vCPUs (AMD EPYC).", "HSE06 band edges of a bulk crystal in our DFT code (8 atoms): 16 s on 16 vCPUs (Intel Xeon).", "r²SCAN+rVV10 relaxation of a slab in our DFT code, 4 runs (72 to 152 atoms): 106 to 2,046 s each on 16 vCPUs (Intel Xeon).", "r²SCAN+rVV10 single point of a slab in our DFT code (152 atoms): 545 s on 60 vCPUs (Intel Xeon).", "r²SCAN+rVV10 single point of a slab in our DFT code, 2 runs (72 to 80 atoms): 119 to 408 s each on 16 vCPUs (Intel Xeon)."]}